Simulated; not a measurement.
{"material": "amorphous B₀.₉Al₀.₁O₁.₅ on Si", "family": "amorphous insulators on silicon, germanium and other cubic channels", "design": {"channel": "Si", "host": "B", "guest": "Al", "share": 0.1, "nitrogen": 0}, "what": "one periodic stack of amorphous B₀.₉Al₀.₁O₁.₅ and Si(001), with two interfaces", "formula": "Al6B52O103Si88", "method": "A stack is periodic, with two abrupt interfaces on Si(001), and has no native oxide, interlayer, hydrogen or fixed charge. The insulator has just enough extra anions to take the electrons of the faces' cut bonds. The insulator was melted and quenched between the faces by the learned potential PET-MAD, with every mass set to 25 u, under restraints that keep the channel whole, its back bonds free of anions, the anions apart and the film unpolarised. Then r²SCAN relaxed it for up to about eight steps at one k-point, with the channel's inner planes held, and lined up the two sides by the potentials at their atoms. The insulator's edges are medians over 6 cells of the glass alone, which PET-MAD quenched and r²SCAN relaxed. They are from PBE0 with 1/ε∞ of exact exchange, in one snapshot of PET-MAD's zero-point and 300 K vibrations. The channel's edges are HSE06's at r²SCAN's lattice, with the valence edge raised as spin–orbit coupling raises r²SCAN's. The code is our DFT code, but for the channel's lattice and spin–orbit shift and the glass's ε∞, which are VASP's.", "check_against_measurements": {"summary": "This method failed its check, against internal photoemission from one group on 12 channels and photoemission from seven groups on silicon. Between channels, a change in the insulator's conduction edge over the channel's valence edge was 0.68 eV off (root mean square), where 0.5 was allowed and predicting no change gives 0.70. A change of insulator was 0.69 eV off for electrons, against 0.64, and 0.87 for holes, against 0.92. Without silica, both were about twice as far off as predicting no change. Against internal photoemission, the conduction edges of insulators other than silica lay 0.5 eV too low on silicon, on average, and 0.5 eV too high on germanium. Barriers for holes were 0.7 eV too high on average, and Al₂O₃'s and HfO₂'s on silicon 0.9 to 2.3 eV too high. Nine of the alloy channels weren't compared, SiGe among them. The channel's gap, which the barrier for electrons subtracts, is unchecked, as are the density, the permittivity and the bonds.", "properties": {}}, "caveats": ["The potential feels no long-range field, and it sets where the ions near the interface end up, and so the interface's dipole. Melting eight pairs again in r²SCAN moved their mean barriers by up to 0.7 eV, and the standard errors leave that out.", "A stack has a gap if r²SCAN gives it over 0.3 eV at its one k-point. The others are averaged in, and the mean is unsound if they are the majority.", "By our own rule, a cell is partly crystallised if its cations' strongest Bragg peak is over half a perfect crystal's. Glassy ones have 0.15 to 0.4 of it, and some lie between.", "The hybrid's gaps of these glasses can miss those of real films by about 2 eV either way. Silica's is 9.9 eV against a measured 8.9 (Afanas'ev and Stesmans, 2000)."], "this_stack": {"electron_barrier_ev": 3.259, "hole_barrier_ev": 5.657, "r2scan_gap_at_one_k_point_ev": 1.272}, "mean_of_all_stacks": {"electron_barrier_ev": 2.492, "hole_barrier_ev": 6.423, "percent_with_a_gap": 90.0}, "partly_crystallised": false, "strongest_bragg_peak_of_the_cations": 0.16, "mean_atom_of_the_channel_faces": {"bonds_to_insulator_anions": 2.0, "bonds_to_insulator_cations": 0.0, "bonds_along_the_face": 0.0, "share_with_under_four_bonds": 0.0}, "largest_force_left_ev_angstrom": 0.044, "quench_ps": 13.8, "structure_from_learned_potential": {"lattice_angstrom": [[10.88, 0.0, 0.0], [0.0, 10.88, 0.0], [0.0, 0.0, 34.136]], "sites_fractional": [["Si", 0.0197, 0.006, 0.3982], ["Si", 0.2203, 0.2173, 0.4009], ["Si", 0.9658, 0.4731, 0.4011], ["Si", 0.2826, 0.765, 0.3958], ["Si", 0.4806, 0.9782, 0.3947], ["Si", 0.7653, 0.263, 0.3956], ["Si", 0.5267, 0.5222, 0.3967], ["Si", 0.7306, 0.7266, 0.3958], ["Si", 0.1204, 0.3714, 0.363], ["Si", 0.3684, 0.1236, 0.359], ["Si", 0.1297, 0.8688, 0.3587], ["Si", 0.3813, 0.6214, 0.3566], ["Si", 0.6264, 0.3748, 0.3574], ["Si", 0.8782, 0.1192, 0.3592], ["Si", 0.6259, 0.8723, 0.3573], ["Si", 0.8731, 0.6175, 0.3581], ["Si", 0.0004, 0.2496, 0.3196], ["Si", 0.2483, 0.9981, 0.3182], ["Si", 0.9995, 0.747, 0.3197], ["Si", 0.2466, 0.4957, 0.3207], ["Si", 0.4967, 0.2491, 0.3197], ["Si", 0.7508, 0.9996, 0.3189], ["Si", 0.5008, 0.7495, 0.3172], ["Si", 0.749, 0.4983, 0.3173], ["Si", 0.125, 0.125, 0.2789], ["Si", 0.375, 0.375, 0.2789], ["Si", 0.125, 0.625, 0.2789], ["Si", 0.375, 0.875, 0.2789], ["Si", 0.625, 0.125, 0.2789], ["Si", 0.875, 0.375, 0.2789], ["Si", 0.625, 0.625, 0.2789], ["Si", 0.875, 0.875, 0.2789], ["Si", 0.0, 0.0, 0.239], ["Si", 0.25, 0.25, 0.239], ["Si", 0.0, 0.5, 0.239], ["Si", 0.25, 0.75, 0.239], ["Si", 0.5, 0.0, 0.239], ["Si", 0.75, 0.25, 0.239], ["Si", 0.5, 0.5, 0.239], ["Si", 0.75, 0.75, 0.239], ["Si", 0.125, 0.375, 0.1992], ["Si", 0.375, 0.125, 0.1992], ["Si", 0.125, 0.875, 0.1992], ["Si", 0.375, 0.625, 0.1992], ["Si", 0.625, 0.375, 0.1992], ["Si", 0.875, 0.125, 0.1992], ["Si", 0.625, 0.875, 0.1992], ["Si", 0.875, 0.625, 0.1992], ["Si", 0.0, 0.25, 0.1594], ["Si", 0.25, 0.0, 0.1594], ["Si", 0.0, 0.75, 0.1594], ["Si", 0.25, 0.5, 0.1594], ["Si", 0.5, 0.25, 0.1594], ["Si", 0.75, 0.0, 0.1594], ["Si", 0.5, 0.75, 0.1594], ["Si", 0.75, 0.5, 0.1594], ["Si", 0.125, 0.125, 0.1195], ["Si", 0.375, 0.375, 0.1195], ["Si", 0.125, 0.625, 0.1195], ["Si", 0.375, 0.875, 0.1195], ["Si", 0.625, 0.125, 0.1195], ["Si", 0.875, 0.375, 0.1195], ["Si", 0.625, 0.625, 0.1195], ["Si", 0.875, 0.875, 0.1195], ["Si", 0.0009, 0.9986, 0.0777], ["Si", 0.2516, 0.2477, 0.0789], ["Si", 0.0036, 0.4975, 0.0813], ["Si", 0.2488, 0.7521, 0.0806], ["Si", 0.5039, 0.9969, 0.0807], ["Si", 0.7504, 0.249, 0.0809], ["Si", 0.5014, 0.5003, 0.0789], ["Si", 0.7524, 0.7491, 0.0779], ["Si", 0.1248, 0.3748, 0.0403], ["Si", 0.3835, 0.1223, 0.041], ["Si", 0.1282, 0.8707, 0.0377], ["Si", 0.3773, 0.6332, 0.0413], ["Si", 0.6284, 0.3715, 0.0404], ["Si", 0.8738, 0.1296, 0.0397], ["Si", 0.6242, 0.8757, 0.0385], ["Si", 0.8865, 0.6218, 0.0406], ["Si", 0.9758, 0.2777, 0.0003], ["Si", 0.2755, 0.9833, 0.0019], ["Si", 0.0344, 0.7136, 0.9986], ["Si", 0.2419, 0.5163, 0.0044], ["Si", 0.5252, 0.2271, 0.0004], ["Si", 0.729, 0.0244, 0.0012], ["Si", 0.4755, 0.7752, 0.9987], ["Si", 0.7736, 0.4811, 0.0038], ["O", 0.0259, 0.1195, 0.7826], ["B", 0.7038, 0.1887, 0.8531], ["O", 0.4183, 0.9725, 0.7108], ["O", 0.6907, 0.191, 0.7442], ["O", 0.9079, 0.2364, 0.5829], ["B", 0.0266, 0.2386, 0.5712], ["O", 0.3782, 0.3773, 0.4928], ["B", 0.5729, 0.1357, 0.5821], ["B", 0.545, 0.5714, 0.5307], ["B", 0.3398, 0.6585, 0.54], ["O", 0.8609, 0.8518, 0.9078], ["O", 0.9993, 0.2915, 0.8622], ["B", 0.5366, 0.6923, 0.7031], ["O", 0.4195, 0.1327, 0.6633], ["O", 0.2587, 0.5189, 0.814], ["O", 0.0322, 0.5364, 0.5791], ["B", 0.3574, 0.0598, 0.6905], ["O", 0.8687, 0.607, 0.8166], ["B", 0.1529, 0.1582, 0.5173], ["Al", 0.7886, 0.304, 0.5593], ["B", 0.4496, 0.9447, 0.5864], ["Al", 0.7841, 0.3645, 0.736], ["O", 0.2357, 0.9781, 0.8843], ["B", 0.714, 0.0703, 0.7343], ["O", 0.0392, 0.2136, 0.9622], ["O", 0.6203, 0.5755, 0.9114], ["O", 0.1409, 0.2575, 0.669], ["O", 0.0793, 0.8374, 0.9046], ["B", 0.3756, 0.6981, 0.8565], ["O", 0.9095, 0.2752, 0.7504], ["B", 0.9857, 0.1844, 0.752], ["Al", 0.6255, 0.8546, 0.6441], ["O", 0.3086, 0.339, 0.9149], ["O", 0.597, 0.1377, 0.4909], ["B", 0.8279, 0.6972, 0.6574], ["O", 0.0789, 0.4507, 0.6404], ["O", 0.2469, 0.6917, 0.4361], ["O", 0.6669, 0.3971, 0.7746], ["O", 0.3257, 0.9316, 0.5812], ["O", 0.8014, 0.7841, 0.4337], ["O", 0.1315, 0.4664, 0.8684], ["B", 0.5947, 0.6057, 0.8732], ["B", 0.5346, 0.1038, 0.6513], ["O", 0.7568, 0.4515, 0.5704], ["B", 0.2236, 0.5363, 0.8524], ["O", 0.4412, 0.6831, 0.7279], ["B", 0.3538, 0.1552, 0.7878], ["B", 0.6233, 0.0191, 0.8902], ["B", 0.2515, 0.8446, 0.5651], ["O", 0.0259, 0.1269, 0.7124], ["O", 0.7637, 0.7867, 0.6384], ["O", 0.8999, 0.7609, 0.7455], ["B", 0.9175, 0.8159, 0.4456], ["O", 0.5216, 0.8683, 0.6067], ["O", 0.7726, 0.2677, 0.5086], ["O", 0.0687, 0.1488, 0.5462], ["O", 0.2815, 0.5555, 0.747], ["O", 0.1896, 0.056, 0.497], ["O", 0.3453, 0.7968, 0.8353], ["O", 0.1574, 0.8856, 0.5417], ["B", 0.2618, 0.7402, 0.4731], ["B", 0.0948, 0.3771, 0.672], ["B", 0.2086, 0.5239, 0.7777], ["O", 0.4294, 0.2262, 0.8701], ["O", 0.0054, 0.5338, 0.4427], ["O", 0.166, 0.9704, 0.8067], ["B", 0.9714, 0.8155, 0.9236], ["B", 0.5456, 0.9461, 0.7073], ["O", 0.282, 0.2703, 0.4405], ["B", 0.0715, 0.4378, 0.6005], ["O", 0.2324, 0.0735, 0.695], ["O", 0.6, 0.1787, 0.8279], ["O", 0.9674, 0.7558, 0.9587], ["B", 0.286, 0.3032, 0.4792], ["O", 0.4847, 0.5088, 0.7683], ["O", 0.531, 0.7063, 0.9599], ["O", 0.5691, 0.8137, 0.6921], ["O", 0.0851, 0.5058, 0.7718], ["O", 0.1405, 0.6131, 0.9862], ["B", 0.0186, 0.4755, 0.7395], ["O", 0.8286, 0.0379, 0.7204], ["B", 0.3194, 0.272, 0.8809], ["B", 0.6124, 0.6168, 0.9484], ["O", 0.2359, 0.1532, 0.7749], ["B", 0.1444, 0.0758, 0.7891], ["O", 0.9648, 0.929, 0.4357], ["O", 0.464, 0.2797, 0.96], ["O", 0.6496, 0.6221, 0.5448], ["O", 0.8002, 0.9601, 0.9646], ["O", 0.5136, 0.0226, 0.872], ["O", 0.3892, 0.0759, 0.8195], ["O", 0.6446, 0.2061, 0.5566], ["B", 0.6944, 0.5264, 0.6789], ["O", 0.4376, 0.5899, 0.5508], ["O", 0.549, 0.5116, 0.4953], ["O", 0.3832, 0.8713, 0.4077], ["O", 0.1168, 0.1127, 0.4124], ["O", 0.6789, 0.612, 0.7597], ["O", 0.7917, 0.2687, 0.843], ["O", 0.5864, 0.5967, 0.6831], ["B", 0.1139, 0.3433, 0.8637], ["B", 0.7577, 0.564, 0.5541], ["B", 0.1416, 0.1557, 0.6912], ["O", 0.2075, 0.0724, 0.9701], ["B", 0.0063, 0.614, 0.4736], ["O", 0.3743, 0.8804, 0.9843], ["O", 0.4975, 0.049, 0.568], ["O", 0.8648, 0.3652, 0.4117], ["B", 0.3685, 0.3539, 0.9491], ["O", 0.0738, 0.4202, 0.7085], ["O", 0.6271, 0.627, 0.4106], ["B", 0.6717, 0.2021, 0.5147], ["O", 0.2876, 0.62, 0.8733], ["O", 0.0612, 0.0471, 0.9197], ["B", 0.1902, 0.9353, 0.5064], ["O", 0.436, 0.23, 0.7713], ["O", 0.7035, 0.4127, 0.6947], ["O", 0.8644, 0.6237, 0.5442], ["O", 0.0427, 0.5719, 0.5096], ["O", 0.9858, 0.7377, 0.4679], ["Al", 0.8372, 0.6332, 0.7679], ["O", 0.1045, 0.3304, 0.5825], ["O", 0.6235, 0.9839, 0.7376], ["O", 0.3121, 0.6652, 0.5005], ["O", 0.893, 0.4998, 0.7407], ["O", 0.4967, 0.6709, 0.8617], ["O", 0.2783, 0.7223, 0.5681], ["B", 0.4618, 0.45, 0.4742], ["O", 0.5988, 0.0071, 0.6682], ["O", 0.0015, 0.9092, 0.7058], ["O", 0.5896, 0.1623, 0.6206], ["O", 0.693, 0.5657, 0.9745], ["B", 0.8851, 0.342, 0.8587], ["O", 0.2, 0.2686, 0.5058], ["B", 0.7731, 0.9122, 0.9285], ["O", 0.8581, 0.4601, 0.8672], ["B", 0.1298, 0.9535, 0.9017], ["Al", 0.5891, 0.2516, 0.7802], ["O", 0.2335, 0.861, 0.4771], ["O", 0.6899, 0.1956, 0.4307], ["O", 0.7902, 0.5767, 0.6586], ["B", 0.6101, 0.1242, 0.4512], ["O", 0.6273, 0.1255, 0.9857], ["O", 0.3296, 0.4464, 0.9732], ["B", 0.1027, 0.1107, 0.9507], ["B", 0.981, 0.5762, 0.545], ["Al", 0.289, 0.9425, 0.838], ["O", 0.8732, 0.3804, 0.9852], ["O", 0.5382, 0.0369, 0.4345], ["B", 0.9426, 0.7941, 0.7104], ["B", 0.4037, 0.5822, 0.7485], ["O", 0.934, 0.7259, 0.677], ["O", 0.7088, 0.1131, 0.8846], ["O", 0.2137, 0.2645, 0.8588], ["B", 0.8022, 0.5477, 0.8435], ["O", 0.6768, 0.5691, 0.8454], ["B", 0.9481, 0.0157, 0.7125], ["B", 0.6103, 0.5145, 0.7687], ["O", 0.4639, 0.4565, 0.4342], ["O", 0.6569, 0.9233, 0.9132], ["B", 0.4774, 0.1251, 0.8492]]}, "structure_after_r2scan": {"lattice_angstrom": [[10.88, 0.0, 0.0], [0.0, 10.88, 0.0], [0.0, 0.0, 34.136]], "sites_fractional": [["Si", 0.0205, 0.0099, 0.3973], ["Si", 0.2192, 0.22, 0.3995], ["Si", 0.9663, 0.474, 0.4005], ["Si", 0.2829, 0.7696, 0.3945], ["Si", 0.4824, 0.9782, 0.3939], ["Si", 0.7673, 0.2659, 0.3945], ["Si", 0.5274, 0.5263, 0.3968], ["Si", 0.7293, 0.7293, 0.3951], ["Si", 0.1201, 0.3737, 0.3623], ["Si", 0.3697, 0.1253, 0.3594], ["Si", 0.1295, 0.8718, 0.3583], ["Si", 0.3808, 0.6227, 0.3568], ["Si", 0.6256, 0.3771, 0.3579], ["Si", 0.878, 0.1207, 0.3587], ["Si", 0.6258, 0.8731, 0.3564], ["Si", 0.8734, 0.6197, 0.3585], ["Si", 0.0006, 0.2503, 0.319], ["Si", 0.2499, 0.9998, 0.318], ["Si", 0.9999, 0.748, 0.3194], ["Si", 0.2473, 0.4967, 0.3202], ["Si", 0.4976, 0.25, 0.3195], ["Si", 0.7513, 0.0003, 0.3184], ["Si", 0.5006, 0.7495, 0.3168], ["Si", 0.7494, 0.4993, 0.3174], ["Si", 0.125, 0.125, 0.2789], ["Si", 0.375, 0.375, 0.2789], ["Si", 0.125, 0.625, 0.2789], ["Si", 0.375, 0.875, 0.2789], ["Si", 0.625, 0.125, 0.2789], ["Si", 0.875, 0.375, 0.2789], ["Si", 0.625, 0.625, 0.2789], ["Si", 0.875, 0.875, 0.2789], ["Si", 0.0, 0.0, 0.239], ["Si", 0.25, 0.25, 0.239], ["Si", 0.0, 0.5, 0.239], ["Si", 0.25, 0.75, 0.239], ["Si", 0.5, 0.0, 0.239], ["Si", 0.75, 0.25, 0.239], ["Si", 0.5, 0.5, 0.239], ["Si", 0.75, 0.75, 0.239], ["Si", 0.125, 0.375, 0.1992], ["Si", 0.375, 0.125, 0.1992], ["Si", 0.125, 0.875, 0.1992], ["Si", 0.375, 0.625, 0.1992], ["Si", 0.625, 0.375, 0.1992], ["Si", 0.875, 0.125, 0.1992], ["Si", 0.625, 0.875, 0.1992], ["Si", 0.875, 0.625, 0.1992], ["Si", 0.0, 0.25, 0.1594], ["Si", 0.25, 0.0, 0.1594], ["Si", 0.0, 0.75, 0.1594], ["Si", 0.25, 0.5, 0.1594], ["Si", 0.5, 0.25, 0.1594], ["Si", 0.75, 0.0, 0.1594], ["Si", 0.5, 0.75, 0.1594], ["Si", 0.75, 0.5, 0.1594], ["Si", 0.125, 0.125, 0.1195], ["Si", 0.375, 0.375, 0.1195], ["Si", 0.125, 0.625, 0.1195], ["Si", 0.375, 0.875, 0.1195], ["Si", 0.625, 0.125, 0.1195], ["Si", 0.875, 0.375, 0.1195], ["Si", 0.625, 0.625, 0.1195], ["Si", 0.875, 0.875, 0.1195], ["Si", 0.999, 0.0, 0.0781], ["Si", 0.249, 0.2502, 0.0793], ["Si", 0.9996, 0.5016, 0.0811], ["Si", 0.2485, 0.7518, 0.0805], ["Si", 0.5008, 0.0003, 0.0809], ["Si", 0.7477, 0.251, 0.0807], ["Si", 0.4995, 0.5017, 0.079], ["Si", 0.7503, 0.7514, 0.0782], ["Si", 0.1219, 0.3781, 0.0411], ["Si", 0.3776, 0.1242, 0.0411], ["Si", 0.1251, 0.8714, 0.0384], ["Si", 0.3756, 0.6325, 0.0404], ["Si", 0.6235, 0.373, 0.0399], ["Si", 0.8716, 0.1309, 0.0399], ["Si", 0.6228, 0.8799, 0.0392], ["Si", 0.8806, 0.6253, 0.0397], ["Si", 0.9738, 0.2801, 0.0018], ["Si", 0.2717, 0.9823, 0.0026], ["Si", 0.0302, 0.7185, 0.9988], ["Si", 0.2351, 0.5189, 0.0041], ["Si", 0.5168, 0.2295, 0.0004], ["Si", 0.7235, 0.0305, 0.0015], ["Si", 0.4756, 0.7791, 0.0002], ["Si", 0.7696, 0.4811, 0.0036], ["O", 0.0254, 0.1121, 0.775], ["B", 0.7015, 0.2226, 0.846], ["O", 0.4095, 0.9682, 0.7012], ["O", 0.6853, 0.1981, 0.7367], ["O", 0.9187, 0.2587, 0.5862], ["B", 0.0357, 0.2564, 0.5722], ["O", 0.361, 0.3932, 0.492], ["B", 0.5816, 0.1283, 0.575], ["B", 0.5315, 0.5804, 0.5326], ["B", 0.3285, 0.6737, 0.5396], ["O", 0.8741, 0.8789, 0.9072], ["O", 0.9916, 0.3302, 0.852], ["B", 0.5338, 0.6922, 0.6931], ["O", 0.4077, 0.1399, 0.6582], ["O", 0.2565, 0.5627, 0.8071], ["O", 0.0234, 0.5486, 0.579], ["B", 0.3479, 0.0612, 0.6839], ["O", 0.8636, 0.6487, 0.805], ["B", 0.1411, 0.171, 0.5151], ["Al", 0.8003, 0.3016, 0.5566], ["B", 0.4436, 0.9407, 0.5741], ["Al", 0.784, 0.3684, 0.7297], ["O", 0.2379, 0.9908, 0.8781], ["B", 0.7062, 0.0802, 0.7234], ["O", 0.0418, 0.2177, 0.9644], ["O", 0.6729, 0.6483, 0.9105], ["O", 0.1463, 0.2677, 0.6649], ["O", 0.0916, 0.8603, 0.9099], ["B", 0.3858, 0.7201, 0.857], ["O", 0.9043, 0.2766, 0.7481], ["B", 0.9823, 0.1871, 0.7473], ["Al", 0.6036, 0.8495, 0.6318], ["O", 0.2965, 0.3354, 0.9133], ["O", 0.6457, 0.099, 0.4893], ["B", 0.816, 0.71, 0.6436], ["O", 0.0836, 0.4663, 0.6396], ["O", 0.244, 0.6995, 0.4355], ["O", 0.6619, 0.4068, 0.7656], ["O", 0.3245, 0.9452, 0.5615], ["O", 0.7983, 0.7931, 0.4327], ["O", 0.129, 0.4989, 0.8603], ["B", 0.6147, 0.6586, 0.8751], ["B", 0.5169, 0.1082, 0.6421], ["O", 0.7462, 0.445, 0.5624], ["B", 0.2204, 0.572, 0.8458], ["O", 0.4348, 0.6824, 0.7164], ["B", 0.3517, 0.1645, 0.7818], ["B", 0.632, 0.0519, 0.8846], ["B", 0.2352, 0.8563, 0.5569], ["O", 0.0189, 0.1408, 0.7054], ["O", 0.7363, 0.7768, 0.622], ["O", 0.8883, 0.7634, 0.7271], ["B", 0.9158, 0.8208, 0.4439], ["O", 0.488, 0.8554, 0.5983], ["O", 0.8088, 0.2464, 0.5076], ["O", 0.0718, 0.1622, 0.5481], ["O", 0.2754, 0.5598, 0.7391], ["O", 0.1686, 0.0688, 0.4937], ["O", 0.3784, 0.8191, 0.8337], ["O", 0.1335, 0.8938, 0.5368], ["B", 0.257, 0.7544, 0.4713], ["B", 0.0985, 0.386, 0.6695], ["B", 0.2044, 0.5455, 0.7717], ["O", 0.4207, 0.2515, 0.8627], ["O", 0.0086, 0.5318, 0.4427], ["O", 0.1754, 0.9709, 0.8001], ["B", 0.9789, 0.8363, 0.9255], ["B", 0.5375, 0.9474, 0.6958], ["O", 0.2799, 0.2767, 0.4391], ["B", 0.0742, 0.4544, 0.5995], ["O", 0.2236, 0.0762, 0.6904], ["O", 0.5964, 0.2055, 0.8215], ["O", 0.9658, 0.7677, 0.9587], ["B", 0.2735, 0.316, 0.4768], ["O", 0.4793, 0.5161, 0.7597], ["O", 0.5436, 0.7174, 0.9621], ["O", 0.5659, 0.814, 0.6823], ["O", 0.0811, 0.5226, 0.7674], ["O", 0.134, 0.6162, 0.9859], ["B", 0.0161, 0.4825, 0.7359], ["O", 0.8203, 0.0507, 0.7082], ["B", 0.3098, 0.2902, 0.8762], ["B", 0.6336, 0.641, 0.9482], ["O", 0.2326, 0.1601, 0.7698], ["B", 0.1461, 0.0749, 0.7827], ["O", 0.9658, 0.9338, 0.4353], ["O", 0.45, 0.2797, 0.9603], ["O", 0.6376, 0.6254, 0.5479], ["O", 0.7936, 0.9707, 0.9639], ["O", 0.5186, 0.0537, 0.8683], ["O", 0.3903, 0.092, 0.8145], ["O", 0.6715, 0.187, 0.5532], ["B", 0.6995, 0.5321, 0.6714], ["O", 0.4244, 0.6057, 0.5524], ["O", 0.5363, 0.5197, 0.4976], ["O", 0.3848, 0.8729, 0.4083], ["O", 0.1159, 0.1169, 0.4122], ["O", 0.6725, 0.6206, 0.7499], ["O", 0.7819, 0.3095, 0.8354], ["O", 0.5872, 0.5961, 0.6743], ["B", 0.1085, 0.3763, 0.8557], ["B", 0.7469, 0.5638, 0.5514], ["B", 0.1385, 0.1641, 0.686], ["O", 0.202, 0.0644, 0.9693], ["B", 0.0042, 0.6166, 0.472], ["O", 0.3726, 0.8814, 0.9851], ["O", 0.5185, 0.0344, 0.5599], ["O", 0.8648, 0.3676, 0.4121], ["B", 0.3551, 0.3529, 0.9481], ["O", 0.0715, 0.4183, 0.7068], ["O", 0.6273, 0.6304, 0.4116], ["B", 0.7122, 0.1738, 0.5121], ["O", 0.2822, 0.6519, 0.8684], ["O", 0.0737, 0.0759, 0.9143], ["B", 0.1715, 0.9477, 0.502], ["O", 0.432, 0.2359, 0.7628], ["O", 0.7123, 0.4182, 0.6868], ["O", 0.8535, 0.6261, 0.5433], ["O", 0.0357, 0.5793, 0.5094], ["O", 0.9826, 0.7389, 0.4654], ["Al", 0.8308, 0.6484, 0.7563], ["O", 0.1148, 0.3492, 0.5815], ["O", 0.6158, 0.994, 0.7249], ["O", 0.3108, 0.6856, 0.4999], ["O", 0.8904, 0.5039, 0.7361], ["O", 0.4925, 0.678, 0.8733], ["O", 0.2576, 0.7362, 0.5662], ["B", 0.4513, 0.4611, 0.4746], ["O", 0.5804, 0.0047, 0.6554], ["O", 0.9967, 0.9254, 0.6958], ["O", 0.5661, 0.1727, 0.6119], ["O", 0.6903, 0.5546, 0.9708], ["B", 0.8783, 0.3835, 0.8487], ["O", 0.1835, 0.2817, 0.5025], ["B", 0.7795, 0.9361, 0.9257], ["O", 0.8521, 0.5026, 0.8559], ["B", 0.1371, 0.9743, 0.8993], ["Al", 0.5837, 0.2623, 0.7722], ["O", 0.2245, 0.875, 0.4742], ["O", 0.6938, 0.1983, 0.4302], ["O", 0.7971, 0.5893, 0.6539], ["B", 0.6305, 0.11, 0.4494], ["O", 0.6209, 0.1301, 0.9855], ["O", 0.3134, 0.4473, 0.9706], ["B", 0.1054, 0.1196, 0.9498], ["B", 0.9724, 0.584, 0.5439], ["Al", 0.2975, 0.9542, 0.8332], ["O", 0.871, 0.3811, 0.9859], ["O", 0.5472, 0.0331, 0.4334], ["B", 0.9329, 0.8117, 0.6943], ["B", 0.3977, 0.586, 0.739], ["O", 0.9203, 0.7675, 0.6573], ["O", 0.7137, 0.1485, 0.8775], ["O", 0.2064, 0.2953, 0.8528], ["B", 0.8011, 0.599, 0.8349], ["O", 0.6834, 0.6408, 0.8422], ["B", 0.9413, 0.0306, 0.7025], ["B", 0.6052, 0.5225, 0.7588], ["O", 0.4623, 0.4652, 0.435], ["O", 0.6704, 0.9563, 0.9065], ["B", 0.4754, 0.1498, 0.8443]]}, "definitions": "The barrier for holes is the channel's valence edge less the insulator's, and that for electrons is the insulator's conduction edge less the channel's. By our own rule, the glass's valence edge passes over one filled level for every 20 anions, which in oxides usually puts it 0.2 to 0.7 eV under the highest, and with nitrogen can put it further. Its conduction edge passes over up to as many empty levels that are spread over fewer than ten atoms.", "run_times": ["r²SCAN and HSE06 on the channel's crystal in our DFT code (8 atoms): 26 s on 16 vCPUs (Intel Xeon).", "melt, quench and vibrations of the glass with PET-MAD, 6 runs (130 atoms): 1,109 to 1,446 s each on 4 vCPUs (Intel Xeon).", "r²SCAN relaxation of the glass in our DFT code, 6 runs (130 atoms): 233 to 2,054 s each on 16 vCPUs (AMD EPYC, Intel Xeon).", "levels of the glass in our DFT code, once with HSE06 and twice with dielectric-dependent PBE0, 6 runs (130 atoms): 219 to 491 s each on 16 vCPUs (AMD EPYC, Intel Xeon).", "melt and quench of the insulator on the channel with PET-MAD, 10 runs (249 atoms): 876 to 1,193 s each on 16 vCPUs (AMD EPYC, Intel Xeon).", "r²SCAN relaxation of the stack in our DFT code, 10 runs (249 atoms): 139 to 665 s each on 16 vCPUs (AMD EPYC, Intel Xeon)."]}